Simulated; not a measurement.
{"formula": "FeNi3", "space_group": "I4/mmm", "property": "optical response and colour of a metal", "method": {"name": "r²SCAN", "program": "dft", "known_error": "In our tests on 21 metals, its reflectance near 633 nm missed the measured one by 4 percentage points in the median, but by 19 to 28 in copper, TiN and AuAl₂, and in an earlier test by 38 in VN."}, "notes": ["The spectrum is that of independent particles, without local fields or spin–orbit coupling. The free electrons' damping isn't calculated, but taken as 0.1 eV. The transitions between bands are smeared by 0.1 eV, and their lifetimes, which would smooth peaks and dips, are left out.", "A reflectance is a flat surface's at normal incidence, and the colour is that of its mirror reflection in daylight. They and ε are means over polarisations. The film is free-standing and has that mean ε, and the sunlight is AM1.5G. The sphere is far smaller than the wavelength, and a value for a range is a mean over photon energy.", "These are the figures of the magnetic order that is given, and can change much with that order. The plasma energy and colour can be far off if the moments are false.", "The lowest plasmon is taken as the first energy at which ε₁ rises through zero with an ε₂ under 2, or under 5 if that zero is sharp. The strongest peak of energy loss can lie far higher. Over 8 eV ε₁ often grazes zero, so the plasmon can be many eV wide, and another zero could have counted. Its energy hasn't been tested against measurement.", "The remaining notes are on the crystal's structure and ground state.", "r²SCAN puts the magnetic metals Cr, Fe and Co too low in energy beside many of their compounds, so one that has been made can seem unstable, most of all where that element is among its competing phases.", "r²SCAN can give a metal moments that are too large, or that the real one lacks, and can choose the wrong order."], "structure": {"cell": {"a": 3.514, "c": 7.02}, "sites": [["Fe", "2a", 0, 0, 0], ["Ni", "2b", 0, 0, 0.5], ["Ni", "4d", 0, 0.5, 0.25]], "relaxed_in": "r²SCAN", "starting_structure": "a calculated one from the Materials Project"}, "values": {"unscreened_plasma_energy_of_free_electrons_eV": 6.38, "polarisation_of_plasmon_and_onset": "none, as they are those of the mean ε", "lowest_plasmon_eV": 11.56, "interband_onset_eV": null, "reflectance_percent": {"450 nm": 68, "550 nm": 67, "633 nm": 66, "650 nm": 65}, "permittivity_at_633_nm": {"ε1": -7.0, "ε2": 34}, "interband_ε2": {"0.5 eV": 41, "0.75 eV": 25, "1 eV": 22, "1.25 eV": 29, "1.5 eV": 33, "2 eV": 33, "3 eV": 13, "5 eV": 4.9}, "plasmonic_quality_−ε1/ε2_at_633_nm": 0.21, "colour_CIELAB": {"L*": 86, "a*": -1, "b*": 0, "C*": 1}, "sunlight_absorbed_by_an_opaque_piece_percent": 32, "daylight_through_a_10_nm_film_percent": 14, "width_of_hyperbolic_range_eV": 0.0, "absorption_of_a_small_sphere_in_water_um2_per_um3": {"400 to 700 nm": 11, "700 to 1350 nm": 4.4}, "mean_interband_ε2_from_800_to_2500_nm": 28}, "ground_state": {"method": "r²SCAN", "program": "dft", "energy_above_hull_meV_per_atom": 32, "magnetic_order": "ferromagnetic"}, "notes_on_the_results": {"notes": ["The mean ε₁ first rises through zero at 1.26 eV, but with an ε₂ of 32 that is too damped to count as a plasmon. The lowest zero that is sharp, or has little loss, is the plasmon at 11.56 eV. By axis, the lowest plasmons are: none under 8 eV (a zero at 6.48 eV is too damped) across c and 6.40 eV (a zero at 1.22 eV is too damped) along c.", "Up to 8 eV, the mean ε₂ of the transitions between bands has local peaks of 34 at 1.8 eV and 5.8 at 6.8 eV. It is already over 1 at 0.3 eV, the lowest energy that is looked at, so no onset is given. A clear window, in which it stays under 1 just above the plasmon, is looked for only where the plasmon lies under 5 eV.", "At 633 nm, depending on the polarisation, it reflects 65% across c and 67% along c, a contrast of 3 points by the unrounded values.", "The absorption of a small sphere of it in water has no strong, clear peak between 0.5 and 5 eV, but rises to 108 μm² per μm³ by 5 eV. The sphere's plasmon needs ε₁ near −3.5 and a small ε₂.", "From 1.22 eV to 1.47 eV, ε₁ is negative for one polarisation and positive for another, and that is the widest of several such stretches. But to count as hyperbolic it has to be larger in size than ε₂ in both, and no such range is 0.05 eV wide. Within that stretch it comes nearest at 1.35 eV, where ε is −1.4 + 34i across c and 1.4 + 35i along c.", "The remaining notes are on the crystal's structure and ground state.", "The crystal lies 32 meV per atom above another structure of this formula, a measured one (COD 9013941) in space group Pm-3m."]}, "run_times": {"this_property": ["r²SCAN single point with independent-particle optics (4 atoms, 4,800 k-points, 36 empty bands, spin-polarised): 14 min on 4 vCPUs (AMD EPYC)."]}}